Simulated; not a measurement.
{"formula": "C14H12Cl2F3NO5", "space_group": "P1", "property": "electric field gradients and quadrupole couplings", "method": {"name": "r²SCAN+rVV10", "program": "dft", "known_error": "In our tests on 74 crystals, 83 quadrupole couplings of various elements lay typically 10% from the measured ones, and within 25% four times in five, though small ones can be far off."}, "notes": ["The gradients are for atoms at rest. Vzz is the tensor's principal value of largest size. A coupling is the size of eQVzz/h, for the isotope's tabulated quadrupole moment Q (Stone, IAEA, INDC(NDS)-0833, 2021). A site's number counts its element's sites in the structure's order.", "Our tests had no ²H, and no ¹⁴N in a molecule. Where water or a CH₃, NH₃ or NH₄ group turns, a measured coupling is an average, and can be far smaller.", "The remaining notes are on the crystal's structure and ground state.", "In a crystal of molecules, the gap in r²SCAN+rVV10 was typically 35 to 45% narrower than by G₀W₀ in our tests."], "caution": "Some of these results are doubtful; see the notes after them.", "values": {"sites": {"C1": {"Vzz_1e21_V_per_m2": -0.9, "asymmetry": 0.97}, "C2": {"Vzz_1e21_V_per_m2": 3.4, "asymmetry": 0.22}, "C3": {"Vzz_1e21_V_per_m2": -3.26, "asymmetry": 0.88}, "C4": {"Vzz_1e21_V_per_m2": -4.18, "asymmetry": 0.03}, "C5": {"Vzz_1e21_V_per_m2": 4.51, "asymmetry": 0.2}, "C6": {"Vzz_1e21_V_per_m2": 1.97, "asymmetry": 0.18}, "C7": {"Vzz_1e21_V_per_m2": 2.76, "asymmetry": 0.57}, "C8": {"Vzz_1e21_V_per_m2": 2.43, "asymmetry": 0.3}, "C9": {"Vzz_1e21_V_per_m2": -4.24, "asymmetry": 0.85}, "C10": {"Vzz_1e21_V_per_m2": -2.54, "asymmetry": 0.62}, "C11": {"Vzz_1e21_V_per_m2": 4.16, "asymmetry": 0.45}, "C12": {"Vzz_1e21_V_per_m2": -3.64, "asymmetry": 0.37}, "C13": {"Vzz_1e21_V_per_m2": -3.66, "asymmetry": 0.4}, "C14": {"Vzz_1e21_V_per_m2": 4.15, "asymmetry": 0.46}, "C15": {"Vzz_1e21_V_per_m2": -2.54, "asymmetry": 0.62}, "C16": {"Vzz_1e21_V_per_m2": -4.24, "asymmetry": 0.84}, "C17": {"Vzz_1e21_V_per_m2": 2.43, "asymmetry": 0.3}, "C18": {"Vzz_1e21_V_per_m2": 2.75, "asymmetry": 0.57}, "C19": {"Vzz_1e21_V_per_m2": 1.97, "asymmetry": 0.19}, "C20": {"Vzz_1e21_V_per_m2": 4.5, "asymmetry": 0.2}, "C21": {"Vzz_1e21_V_per_m2": -4.21, "asymmetry": 0.01}, "C22": {"Vzz_1e21_V_per_m2": -3.28, "asymmetry": 0.88}, "C23": {"Vzz_1e21_V_per_m2": 3.43, "asymmetry": 0.23}, "C24": {"Vzz_1e21_V_per_m2": -0.89, "asymmetry": 0.97}, "C25": {"Vzz_1e21_V_per_m2": -3.36, "asymmetry": 0.46}, "C26": {"Vzz_1e21_V_per_m2": 1.38, "asymmetry": 0.74}, "C27": {"Vzz_1e21_V_per_m2": 1.37, "asymmetry": 0.74}, "C28": {"Vzz_1e21_V_per_m2": -3.37, "asymmetry": 0.48}, "H1": {"Vzz_1e21_V_per_m2": 2.81, "asymmetry": 0.01, "isotope": "2H", "quadrupole_coupling_size_MHz": 0.194, "highest_NQR_line_MHz": 0.146}, "H2": {"Vzz_1e21_V_per_m2": 2.92, "asymmetry": 0.08, "isotope": "2H", "quadrupole_coupling_size_MHz": 0.202, "highest_NQR_line_MHz": 0.155}, "H3": {"Vzz_1e21_V_per_m2": 2.68, "asymmetry": 0.07, "isotope": "2H", "quadrupole_coupling_size_MHz": 0.185, "highest_NQR_line_MHz": 0.142}, "H4": {"Vzz_1e21_V_per_m2": 2.65, "asymmetry": 0.05, "isotope": "2H", "quadrupole_coupling_size_MHz": 0.183, "highest_NQR_line_MHz": 0.14}, "H5": {"Vzz_1e21_V_per_m2": 2.63, "asymmetry": 0.07, "isotope": "2H", "quadrupole_coupling_size_MHz": 0.182, "highest_NQR_line_MHz": 0.14}, "H6": {"Vzz_1e21_V_per_m2": 2.66, "asymmetry": 0.05, "isotope": "2H", "quadrupole_coupling_size_MHz": 0.184, "highest_NQR_line_MHz": 0.141}, "H7": {"Vzz_1e21_V_per_m2": 2.92, "asymmetry": 0.07, "isotope": "2H", "quadrupole_coupling_size_MHz": 0.202, "highest_NQR_line_MHz": 0.155}, "H8": {"Vzz_1e21_V_per_m2": 2.68, "asymmetry": 0.08, "isotope": "2H", "quadrupole_coupling_size_MHz": 0.185, "highest_NQR_line_MHz": 0.143}, "H9": {"Vzz_1e21_V_per_m2": 2.91, "asymmetry": 0.07, "isotope": "2H", "quadrupole_coupling_size_MHz": 0.201, "highest_NQR_line_MHz": 0.154}, "H10": {"Vzz_1e21_V_per_m2": 2.68, "asymmetry": 0.08, "isotope": "2H", "quadrupole_coupling_size_MHz": 0.185, "highest_NQR_line_MHz": 0.143}, "H11": {"Vzz_1e21_V_per_m2": 2.67, "asymmetry": 0.05, "isotope": "2H", "quadrupole_coupling_size_MHz": 0.185, "highest_NQR_line_MHz": 0.141}, "H12": {"Vzz_1e21_V_per_m2": 2.63, "asymmetry": 0.07, "isotope": "2H", "quadrupole_coupling_size_MHz": 0.182, "highest_NQR_line_MHz": 0.14}, "H13": {"Vzz_1e21_V_per_m2": 2.65, "asymmetry": 0.06, "isotope": "2H", "quadrupole_coupling_size_MHz": 0.183, "highest_NQR_line_MHz": 0.14}, "H14": {"Vzz_1e21_V_per_m2": 2.93, "asymmetry": 0.08, "isotope": "2H", "quadrupole_coupling_size_MHz": 0.203, "highest_NQR_line_MHz": 0.156}, "H15": {"Vzz_1e21_V_per_m2": 2.68, "asymmetry": 0.07, "isotope": "2H", "quadrupole_coupling_size_MHz": 0.185, "highest_NQR_line_MHz": 0.142}, "H16": {"Vzz_1e21_V_per_m2": 2.82, "asymmetry": 0.01, "isotope": "2H", "quadrupole_coupling_size_MHz": 0.195, "highest_NQR_line_MHz": 0.147}, "H17": {"Vzz_1e21_V_per_m2": 2.83, "asymmetry": 0.05, "isotope": "2H", "quadrupole_coupling_size_MHz": 0.195, "highest_NQR_line_MHz": 0.149}, "H18": {"Vzz_1e21_V_per_m2": 2.73, "asymmetry": 0.07, "isotope": "2H", "quadrupole_coupling_size_MHz": 0.189, "highest_NQR_line_MHz": 0.145}, "H19": {"Vzz_1e21_V_per_m2": 3.16, "asymmetry": 0.2, "isotope": "2H", "quadrupole_coupling_size_MHz": 0.218, "highest_NQR_line_MHz": 0.175}, "H20": {"Vzz_1e21_V_per_m2": 2.8, "asymmetry": 0.02, "isotope": "2H", "quadrupole_coupling_size_MHz": 0.194, "highest_NQR_line_MHz": 0.146}, "H21": {"Vzz_1e21_V_per_m2": 2.8, "asymmetry": 0.02, "isotope": "2H", "quadrupole_coupling_size_MHz": 0.193, "highest_NQR_line_MHz": 0.146}, "H22": {"Vzz_1e21_V_per_m2": 3.14, "asymmetry": 0.2, "isotope": "2H", "quadrupole_coupling_size_MHz": 0.217, "highest_NQR_line_MHz": 0.174}, "H23": {"Vzz_1e21_V_per_m2": 2.73, "asymmetry": 0.07, "isotope": "2H", "quadrupole_coupling_size_MHz": 0.189, "highest_NQR_line_MHz": 0.145}, "H24": {"Vzz_1e21_V_per_m2": 2.84, "asymmetry": 0.05, "isotope": "2H", "quadrupole_coupling_size_MHz": 0.196, "highest_NQR_line_MHz": 0.15}, "O1": {"Vzz_1e21_V_per_m2": 15.2, "asymmetry": 0.38, "isotope": "17O", "quadrupole_coupling_size_MHz": 9.4, "highest_NQR_line_MHz": 2.74}, "O2": {"Vzz_1e21_V_per_m2": 17.5, "asymmetry": 0.61, "isotope": "17O", "quadrupole_coupling_size_MHz": 10.8, "highest_NQR_line_MHz": 3.06}, "O3": {"Vzz_1e21_V_per_m2": -12.5, "asymmetry": 0.64, "isotope": "17O", "quadrupole_coupling_size_MHz": 7.76, "highest_NQR_line_MHz": 2.18}, "O4": {"Vzz_1e21_V_per_m2": -15.3, "asymmetry": 0.05, "isotope": "17O", "quadrupole_coupling_size_MHz": 9.49, "highest_NQR_line_MHz": 2.85}, "O5": {"Vzz_1e21_V_per_m2": 17.8, "asymmetry": 0.89, "isotope": "17O", "quadrupole_coupling_size_MHz": 11.0, "highest_NQR_line_MHz": 2.97}, "O6": {"Vzz_1e21_V_per_m2": 17.8, "asymmetry": 0.9, "isotope": "17O", "quadrupole_coupling_size_MHz": 11.0, "highest_NQR_line_MHz": 2.97}, "O7": {"Vzz_1e21_V_per_m2": -15.3, "asymmetry": 0.05, "isotope": "17O", "quadrupole_coupling_size_MHz": 9.48, "highest_NQR_line_MHz": 2.84}, "O8": {"Vzz_1e21_V_per_m2": -12.6, "asymmetry": 0.64, "isotope": "17O", "quadrupole_coupling_size_MHz": 7.77, "highest_NQR_line_MHz": 2.18}, "O9": {"Vzz_1e21_V_per_m2": 17.5, "asymmetry": 0.61, "isotope": "17O", "quadrupole_coupling_size_MHz": 10.8, "highest_NQR_line_MHz": 3.06}, "O10": {"Vzz_1e21_V_per_m2": 15.2, "asymmetry": 0.4, "isotope": "17O", "quadrupole_coupling_size_MHz": 9.39, "highest_NQR_line_MHz": 2.74}, "N1": {"Vzz_1e21_V_per_m2": -8.63, "asymmetry": 0.32, "isotope": "14N", "quadrupole_coupling_size_MHz": 4.26, "highest_NQR_line_MHz": 3.54}, "N2": {"Vzz_1e21_V_per_m2": -8.7, "asymmetry": 0.3, "isotope": "14N", "quadrupole_coupling_size_MHz": 4.3, "highest_NQR_line_MHz": 3.55}, "Cl1": {"Vzz_1e21_V_per_m2": 35.5, "asymmetry": 0.16, "Vzz_axis": "towards a neighbouring C", "isotope": "35Cl", "quadrupole_coupling_size_MHz": 70.1, "highest_NQR_line_MHz": 35.2}, "Cl2": {"Vzz_1e21_V_per_m2": 35.5, "asymmetry": 0.16, "Vzz_axis": "towards a neighbouring C", "isotope": "35Cl", "quadrupole_coupling_size_MHz": 70.0, "highest_NQR_line_MHz": 35.2}, "Cl3": {"Vzz_1e21_V_per_m2": 36.0, "asymmetry": 0.21, "Vzz_axis": "towards a neighbouring C", "isotope": "35Cl", "quadrupole_coupling_size_MHz": 71.2, "highest_NQR_line_MHz": 35.9}, "Cl4": {"Vzz_1e21_V_per_m2": 36.1, "asymmetry": 0.22, "Vzz_axis": "towards a neighbouring C", "isotope": "35Cl", "quadrupole_coupling_size_MHz": 71.4, "highest_NQR_line_MHz": 36.0}, "F1": {"Vzz_1e21_V_per_m2": 27.1, "asymmetry": 0.04}, "F2": {"Vzz_1e21_V_per_m2": 27.4, "asymmetry": 0.03}, "F3": {"Vzz_1e21_V_per_m2": 27.3, "asymmetry": 0.03}, "F4": {"Vzz_1e21_V_per_m2": 27.2, "asymmetry": 0.04}, "F5": {"Vzz_1e21_V_per_m2": 27.3, "asymmetry": 0.05}, "F6": {"Vzz_1e21_V_per_m2": 27.4, "asymmetry": 0.06}}}, "structure": {"cell": {"a": 4.775, "b": 10.396, "c": 15.721, "alpha": 99.9, "beta": 94.76, "gamma": 90.65}, "sites": [["C", "1a", 0, 0, 0], ["C", "1a", -0.0012, 0.7449, 0.2478], ["C", "1a", 0.0503, 0.2307, 0.8094], ["C", "1a", 0.0833, 0.715, 0.5719], ["C", "1a", 0.1102, 0.1326, 0.049], ["C", "1a", 0.1599, -0.0014, 0.3229], ["C", "1a", 0.2059, 0.9693, 0.9307], ["C", "1a", 0.2127, 0.7658, 0.3138], ["C", "1a", 0.2652, 0.1063, 0.9112], ["C", "1a", 0.2647, 0.8318, 0.7946], ["C", "1a", 0.2748, 0.7132, 0.6531], ["C", "1a", 0.2922, 0.8935, 0.3507], ["C", "1a", 0.376, 0.201, 0.6098], ["C", "1a", 0.4152, 0.3797, 0.2998], ["C", "1a", 0.4217, 0.4266, 0.1586], ["C", "1a", 0.4184, 0.6409, 0.0432], ["C", "1a", 0.4512, 0.0924, 0.6463], ["C", "1a", 0.4788, 0.4945, 0.0227], ["C", "1a", 0.5165, 0.3202, 0.6365], ["C", "1a", 0.5743, 0.5996, 0.9054], ["C", "1a", 0.606, 0.4303, 0.3804], ["C", "1a", 0.6285, 0.8184, 0.1474], ["C", "1a", 0.6695, 0.1055, 0.7108], ["C", "1a", 0.6848, 0.4929, 0.9536], ["C", "1a", 0.7362, 0.3311, 0.7012], ["C", "1a", 0.8166, 0.2244, 0.7403], ["C", "1a", 0.8589, 0.8484, 0.2178], ["C", "1a", 0.943, 0.9755, 0.2572], ["H", "1a", -0.0009, 0.9262, 0.0414], ["H", "1a", 0.2221, 0.0973, 0.3527], ["H", "1a", 0.2535, 0.1233, 0.1054], ["H", "1a", 0.2274, 0.4383, 0.2992], ["H", "1a", 0.2261, 0.6677, 0.074], ["H", "1a", 0.2859, 0.4411, 0.9944], ["H", "1a", 0.3176, 0.6852, 0.3369], ["H", "1a", 0.3415, 0.6135, 0.6548], ["H", "1a", 0.3399, 0.0001, 0.6239], ["H", "1a", 0.3534, 0.2784, 0.3002], ["H", "1a", 0.399, 0.9323, 0.9586], ["H", "1a", 0.457, 0.1199, 0.8803], ["H", "1a", 0.4599, 0.7754, 0.6528], ["H", "1a", 0.4586, 0.4033, 0.6068], ["H", "1a", 0.4314, 0.5602, 0.8489], ["H", "1a", 0.6861, 0.3981, 0.9116], ["H", "1a", 0.7285, 0.0215, 0.7398], ["H", "1a", 0.7409, 0.6581, 0.8862], ["H", "1a", 0.8, 0.4368, 0.1105], ["H", "1a", 0.7893, 0.0078, 0.9691], ["H", "1a", 0.8956, 0.5187, 0.9846], ["H", "1a", 0.8853, 0.8657, 0.8414], ["H", "1a", 0.9436, 0.1991, 0.0688], ["H", "1a", 0.9372, 0.6458, 0.2184], ["O", "1a", 0.0272, 0.1296, 0.8522], ["O", "1a", 0.117, 0.7592, 0.7243], ["O", "1a", 0.1691, 0.4458, 0.1564], ["O", "1a", 0.2387, 0.3121, 0.8261], ["O", "1a", 0.2721, 0.1898, 0.9895], ["O", "1a", 0.4119, 0.685, 0.9654], ["O", "1a", 0.4396, 0.8894, 0.1315], ["O", "1a", 0.5186, 0.8521, 0.798], ["O", "1a", 0.5697, 0.3884, 0.2277], ["O", "1a", 0.6552, 0.6969, 0.1027], ["N", "1a", 0.0968, 0.876, 0.8563], ["N", "1a", 0.5885, 0.4398, 0.0965], ["Cl", "1a", 0.1026, 0.1876, 0.5294], ["Cl", "1a", 0.56, 0.9223, 0.4329], ["Cl", "1a", 0.7912, 0.1123, 0.2262], ["Cl", "1a", 0.8968, 0.4838, 0.731], ["F", "1a", -0.0031, 0.8368, 0.5671], ["F", "1a", 0.2195, 0.6723, 0.5017], ["F", "1a", 0.4703, 0.4238, 0.451], ["F", "1a", 0.6877, 0.5554, 0.3831], ["F", "1a", 0.8413, 0.3615, 0.3864], ["F", "1a", 0.851, 0.6393, 0.5676]], "relaxed_in": "r²SCAN+rVV10", "starting_structure": "a measured one from the Crystallography Open Database"}, "ground_state": {"method": "r²SCAN+rVV10", "program": "dft", "energy_above_hull_meV_per_atom": 264, "magnetic_order": "none"}, "notes_on_the_results": {"notes": ["By Löwdin's projections, Cl1's p orbital along the axis of Vzz holds 1.26 electrons, and the two across it 1.93 each on average; Cl3's p orbital along the axis of Vzz holds 1.26 electrons, and the two across it 1.93 each on average; Cl4's p orbital along the axis of Vzz holds 1.26 electrons, and the two across it 1.93 each on average. These counts move charge from anions to cations, so they compare only between sites with like neighbours, and to about 0.03 electron. In our tests such counts followed large changes of a gradient, but not always those of about 10%.", "Where the asymmetry is near 1, Vzz's sign and axis say little."]}, "run_times": {"this_property": ["r²SCAN+rVV10 single point with electric field gradients (74 atoms, 56 k-points): 81 s on 16 vCPUs (Intel Xeon).", "r²SCAN+rVV10 single point (74 atoms, 56 k-points): 99 s on 16 vCPUs (Intel Xeon).", "Together these used 48 vCPU-minutes."]}}